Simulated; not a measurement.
{"material": "amorphous Ti₈₃Zr₁₇ oxide", "nominal_atomic_percent": {"O": 66.67, "Ti": 27.67, "Zr": 5.67}, "how_its_cells_were_made": "The learned potential PET-MAD-S 1.6 cooled 6 melts of about 101 atoms (starting temperature 3000 to 3400 K) at 65 to 74 K/ps, with its pressure corrected to DFT's, to 45% of their starting temperature, and then to 300 K in a few ps. VASP, in r²SCAN+rVV10 without spin, then relaxed each glass's atoms and volume at 0 K. Springs kept the hot anions from pairing. So fast a quench leaves more disorder than a real glass has, and the composition may really crystallise or unmix.", "cells": 6, "density": {"method": "The volume that VASP's r²SCAN+rVV10 gave after the learned potential's quench.", "known_error": "It was 4% from the measured density (root mean square) in 45 oxide glasses and dense films.", "g_per_cm3": 4.31}, "thermal_conductivity": {"method": "Calculated by the harmonic theory of Allen and Feldman, in r²SCAN+rVV10 without spin, by our plane-wave PAW DFT code. That relaxed each cell's atoms again at its volume, to 0.003 eV/Å, and found its force constants by perturbation theory, at 500 eV and Γ. They were interpolated to 4×4×4 wavevectors, with the long-ranged forces of the Born charges. A mode's diffusivity sums its couplings to the others by the heat flux, and we gave that sum's delta function a Gaussian's standard deviation of 1.2 to 1.3 meV, which is four spacings of the lower half of the modes. The modes have Bose–Einstein statistics, and the structure is frozen at every temperature. Anharmonicity, the long free paths of sound waves, any electrons' heat and a film's interfaces are left out.", "known_error": "It usually reads low, and it failed its check on films. For about 55 bulk oxide glasses at room temperature, it gave a median 0.8 of the measured value, and 0.65 to 1.1 for eight in ten. About a quarter of those were measured as diffusivities, which we multiplied by our own heat capacities. For 19 oxide and nitride films the median was 0.8 too, but that range was 0.5 to 1.6, and it predicted the changes between one laboratory's films no better than assuming none. In–Zn and In–Ga–Zn oxides read 0.45 to 0.75, and no oxide of Hf or Zr could be checked. Other temperatures are nearly unchecked, and the cold values can be much lower still, as Si₃N₄'s was at 100 K.", "numerical_tests": "In tests on three to fourteen oxide cells each, other k-points, a higher cutoff or HSE06 moved the value at 300 K by under 2%. Twice the atoms moved Al₂O₃'s by 2%, and SiO₂'s by −1 ± 8%. VASP's force constants, with our own sum, agreed within 3% in two cells.", "cautions": ["Some of these results are doubtful; see the notes after them."], "at_300_k_w_per_m_k": 1.22, "its_standard_error_over_the_cells": 0.02, "by_cell_at_300_k_w_per_m_k": {"1": 1.13, "2": 1.28, "3": 1.19, "4": 1.28, "5": 1.24, "6": 1.22}, "thermal_diffusivity_at_300_k_mm2_per_s": 0.452, "by_temperature_w_per_m_k": {"100 K": 0.536, "150 K": 0.799, "200 K": 0.991, "250 K": 1.13, "300 K": 1.22, "400 K": 1.35, "500 K": 1.41, "600 K": 1.45}, "notes_on_the_results": {"cautions": ["In cells 2 and 3, some interpolated modes away from Γ are imaginary, and are left out."]}}, "minimum_thermal_conductivity": {"method": "Cahill and Pohl's formula, for comparison, with the speeds of sound from Voigt's averages of VASP's r²SCAN+rVV10 elastic constants. For those a learned potential proposed how the ions follow a strain.", "known_error": "For about 75 oxides and nitrides, the value at 300 K was a median 1.0 times the measured one, and 0.7 to 1.6 for eight in ten. Such cells' Young's moduli average about a fifth under the measured ones, so the speeds are probably a tenth low.", "longitudinal_and_transverse_speeds_km_per_s": [6.4, 3.42], "at_300_k_w_per_m_k": 1.2, "at_high_temperature_w_per_m_k": 1.5}, "thermodynamics": {"method": "Our harmonic sums over the same r²SCAN+rVV10 modes of our DFT code, at constant volume.", "known_error": "They weren't checked against measurements. They leave out anharmonicity, expansion, the glass transition and the configurational entropy.", "heat_capacity_j_per_g_k": {"100 K": 0.22, "150 K": 0.363, "200 K": 0.478, "250 K": 0.564, "300 K": 0.627, "400 K": 0.709, "500 K": 0.755, "600 K": 0.784}, "vibrational_entropy_at_300_k_j_per_k_and_mole_of_atoms": 17.1, "zero_point_energy_mev_per_atom": 73.8}, "vibrations": {"method": "Our sums over the same harmonic r²SCAN+rVV10 modes and Allen–Feldman diffusivities of our DFT code, with the cells pooled. A participation ratio is 1 where all atoms share a mode's energy equally.", "known_error": "They weren't checked against measurements. In four cells of various glasses, VASP's wavenumbers agreed within about 5 cm⁻¹ (root mean square). So small a cell describes the lowest band poorly, and overstates a localised mode's participation ratio.", "columns": ["per cent of the modes", "their mean diffusivity in mm²/s", "per cent of the conductivity at 300 K", "their mean participation ratio at Γ", "per cent of the infrared intensity at Γ, by the Born charges of every cell"], "by_wavenumber_per_cm": {"0 to 50": [0.8, 1.527, 3.8, 0.23, 0.1], "50 to 100": [3.9, 0.75, 8.7, 0.31, 0.7], "100 to 150": [6.9, 0.588, 11.8, 0.37, 2.1], "150 to 200": [8.5, 0.516, 12.5, 0.42, 3.7], "200 to 250": [8.7, 0.487, 11.7, 0.46, 6.6], "250 to 300": [8.9, 0.456, 10.6, 0.48, 11.2], "300 to 350": [8.6, 0.436, 9.4, 0.49, 11.6], "350 to 400": [8.0, 0.399, 7.5, 0.47, 11.2], "400 to 450": [7.6, 0.372, 6.1, 0.46, 10.3], "450 to 500": [7.7, 0.34, 5.3, 0.43, 10.6], "500 to 550": [6.9, 0.315, 4.0, 0.41, 9.6], "550 to 600": [5.9, 0.284, 2.8, 0.38, 7.8], "600 to 650": [4.7, 0.264, 1.9, 0.34, 4.8], "650 to 700": [2.5, 0.238, 0.8, 0.3, 2.3], "700 to 750": [2.7, 0.328, 1.1, 0.31, 1.9], "750 to 800": [2.9, 0.33, 1.0, 0.28, 1.9], "800 to 850": [2.5, 0.304, 0.7, 0.22, 1.7], "850 to 900": [1.4, 0.26, 0.3, 0.12, 1.2], "900 to 950": [0.7, 0.197, 0.1, 0.07, 0.8], "950 to 1000": [0.1, 0.076, 0.0, 0.06, 0.1]}}, "dielectric_response": {"method": "Perturbation theory in r²SCAN+rVV10 by our DFT code, on a shifted 2×2×2 mesh, with the ions' part from the harmonic modes at Γ. One soft mode can dominate that part in a cell, so these are medians over every cell.", "known_error": "These weren't themselves checked against measurements. In 356 oxide cells both constants were a median 2% above those of a method in VASP, whose static constant erred by about 25% against measured oxides. That one was 1.6 to 1.8 times too high for five of nine films with much La or Zr, and only 0.4 to 0.6 of the four highest measured constants, those of Nb₂O₅, SrTa₂O₆, LaLuO₃ and a bismuth borate.", "electronic_dielectric_constant": 5.68, "static_dielectric_constant": 32.6, "mean_born_charges_e": {"O": -2.68, "Ti": 5.31, "Zr": 5.63}}, "run_times": ["r²SCAN+rVV10 relaxation, perturbation theory with a field and Allen–Feldman sums in our DFT code, 6 runs (99 to 102 atoms): 461 to 595 s each on 16 vCPUs (AMD EPYC)."]}